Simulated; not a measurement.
{"formula": "Ca2Pt3O8", "space_group": "C2/m", "property": "spin–orbit splittings at the band edges", "method": {"name": "r²SCAN with spin–orbit coupling", "program": "dft", "known_error": "In our tests on 11 semiconductors with no atom heavier than tellurium, r²SCAN's split-off energies were typically 5% under the measured ones (in Carrier and Wei, arXiv:cond-mat/0403409), while its gaps are usually too narrow, and its spin splittings have had only one test against measurement (Sakano et al., arXiv:1205.3005)."}, "notes": ["The bands, and so the gap, were made self-consistent with spin–orbit coupling, with no atom moved.", "The crystal has an inversion, which with time reversal keeps every level twofold, so no band's spins are split.", "Coordinates of k are in the reciprocal axes of the conventional cell.", "The remaining notes are on the crystal's structure and ground state.", "In our tests on compounds of Rh, Ir, Pd, Pt or Au with oxygen or a halogen, the gap in r²SCAN was typically 30 to 50% narrower than HSE06's, which may itself be too wide."], "structure": {"cell": {"a": 11.018, "b": 6.231, "c": 5.289, "beta": 110.29}, "sites": [["Ca", "4i", 0.2812, 0, 0.8451], ["Pt", "2a", 0, 0, 0], ["Pt", "4h", 0, 0.2537, 0.5], ["O", "4i", 0.097, 0, 0.4056], ["O", "4i", 0.3989, 0, 0.5644], ["O", "8j", 0.1083, 0.223, 0.8951]], "relaxed_in": "r²SCAN", "starting_structure": "a calculated one from the Alexandria database"}, "values": {"r²SCAN_gap_without_the_coupling_eV": 1.74, "r²SCAN_gap_with_the_coupling_eV": 1.78, "valence_top_at": "near k = (0.08, 0, −0.38)", "conduction_bottom_at": "near k = (0, 0.39, 0.5)", "valence_spin_splitting_meV": 0, "valence_spin_splitting_coefficient_α_eV_Å": 0, "conduction_spin_splitting_meV": 0, "conduction_spin_splitting_coefficient_α_eV_Å": 0}, "ground_state": {"method": "r²SCAN", "program": "dft", "energy_above_hull_meV_per_atom": 19, "magnetic_order": "none"}, "notes_on_the_results": {"notes": ["Without the coupling, neither edge is a threefold level that lies clear of the other bands, so no split-off energy is given.", "The remaining notes are on the crystal's structure and ground state.", "The crystal lies 19 meV per atom above another structure of this formula, a measured one (COD 1541069) in space group R-3m."]}, "run_times": {"this_property": ["r²SCAN+SOC single point with band energies (13 atoms, 60 k-points, with a search for the band edges over many further k-points): 13 s on 16 vCPUs (AMD EPYC)."]}}